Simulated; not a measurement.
{"formula": "Ca2ScNi7P3", "space_group": "I-4m2", "property": "electric field gradients and quadrupole couplings", "method": {"name": "r²SCAN", "program": "our DFT code", "known_error": "In our tests on 74 crystals, 83 quadrupole couplings of various elements lay typically 10% from the measured ones, and within 25% four times in five, though small ones can be far off."}, "notes": ["The gradients are for atoms at rest. Vzz is the tensor's principal value of largest size. A coupling is the size of eQVzz/h, for the isotope's tabulated quadrupole moment Q (Stone, IAEA, INDC(NDS)-0833, 2021). A site's number counts its element's sites in the structure's order.", "The gradient at Ni1, Ni2, Ni3 and Ni4 is less sure than the known error says. In our repeats of gradients over 0.3 × 10²¹ V/m² that passed our other checks, our DFT code's and VASP's sizes differed by over a quarter at 17 of 48 sites of Ni and 12 of 44 of Ir, against 4% of all others."], "caution": "Some of these results are doubtful; see the notes after them.", "values": {"sites": {"Ca": {"Vzz_1e21_V_per_m2": 1.15, "asymmetry": 0.01, "isotope": "43Ca", "quadrupole_coupling_size_MHz": 1.13, "highest_NQR_line_MHz": 0.243}, "Sc": {"Vzz_1e21_V_per_m2": 1.24, "asymmetry": 0.0, "Vzz_axis": "along c", "isotope": "45Sc", "quadrupole_coupling_size_MHz": 6.58, "highest_NQR_line_MHz": 1.41}, "Ni1": {"Vzz_1e21_V_per_m2": -0.55, "asymmetry": 0.0, "isotope": "61Ni", "quadrupole_coupling_size_MHz": 2.17, "highest_NQR_line_MHz": 1.08}, "Ni2": {"Vzz_1e21_V_per_m2": -2.58, "asymmetry": 0.82, "isotope": "61Ni", "quadrupole_coupling_size_MHz": 10.1, "highest_NQR_line_MHz": 5.6}, "Ni3": {"Vzz_1e21_V_per_m2": -0.69, "asymmetry": 0.25, "isotope": "61Ni", "quadrupole_coupling_size_MHz": 2.72, "highest_NQR_line_MHz": 1.37}, "Ni4": {"Vzz_1e21_V_per_m2": 0.29, "asymmetry": 0.85, "isotope": "61Ni", "quadrupole_coupling_size_MHz": 1.13, "highest_NQR_line_MHz": 0.628}, "P1": {"Vzz_1e21_V_per_m2": 1.81, "asymmetry": 0.0}, "P2": {"Vzz_1e21_V_per_m2": 1.22, "asymmetry": 0.4}}}, "structure": {"cell": {"a": 3.854, "c": 24.785}, "sites": [["Ca", "4e", 0, 0, 0.1641], ["Sc", "2a", 0, 0, 0], ["Ni", "2b", 0, 0, 0.5], ["Ni", "4e", 0, 0, 0.291], ["Ni", "4f", 0, 0.5, 0.0705], ["Ni", "4f", 0, 0.5, 0.5712], ["P", "2c", 0, 0.5, 0.25], ["P", "4e", 0, 0, 0.3814]], "relaxed_in": "r²SCAN", "starting_structure": "a calculated one, made by putting other elements into a structure from the Materials Project or the Crystallography Open Database and relaxing it with the learned potential PET-OMat"}, "ground_state": {"method": "r²SCAN", "program": "our DFT code", "energy_above_hull_meV_per_atom": 40, "magnetic_order": "none"}, "notes_on_the_results": {"notes": ["At Ca, Ni1, Ni2, Ni3, Ni4, P1 and P2, a coarser mesh of k-points may change the gradient by up to a quarter, or by 0.04 × 10²¹ V/m² where it is small.", "Where the asymmetry is near 1, Vzz's sign and axis say little."]}, "run_times": {"this_property": ["Our DFT code, r²SCAN single point with electric field gradients (13 atoms, 1,152 k-points): 29 s on 16 vCPUs (AMD EPYC).", "Our DFT code, r²SCAN single point with electric field gradients (13 atoms, 484 k-points): 64 s on 4 vCPUs (AMD EPYC).", "Together these used 12 vCPU-minutes."]}}